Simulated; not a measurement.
{"defect": "a regular O atom, as a place where a carrier may trap itself", "place": "0.6 Å into the amorphous HfO₂ from interface 2, amorphous HfO₂ over amorphous SiO₂", "stack": "amorphous HfO₂ on amorphous SiO₂", "series": ["regular sites of one stack as traps, in a stack of amorphous HfO₂ on amorphous SiO₂"], "model": "The clean cell has 225 atoms and is 11.0 × 11.0 Å in the plane. It repeats 12 Å of amorphous HfO₂ and 12 Å of amorphous SiO₂, with no vacuum. The periodic stack has 12 Å of amorphous HfO₂ and 12 Å of amorphous SiO₂, with two abrupt interfaces and no hydrogen. Both glasses were melted and quenched together, with walls to keep their cations from mixing, on the learned potential NEP89, and then annealed on the learned potential PET-MAD, while a restraint kept the layers from polarising along the normal. This one was chosen from 12 that r²SCAN relaxed, by their energies, gaps, built-in fields and odd coordinations. r²SCAN aged it by keeping whichever of 441 local disturbances lowered it, and relaxed its atoms and its period at a fixed area. It is one model of many possible local structures.", "method": "Plane-wave PAW DFT in our DFT code, with waves that fade out about a cutoff of 510 eV and end at 561, the one k-point (¼, ¼, ¼) and 0.01 eV of Gaussian smearing. The meta-GGA r²SCAN and the screened hybrid HSE06 each relaxed all the atoms, at a fixed lattice. The learned potential PET-MAD, which knows no charge, relaxed 40 starts near this site and proposed 8 forms. Rough neutral single points, and then the relaxed states' orbitals, suggested which charges could be stable with the Fermi level between about -0.5 and 7.0 eV on HSE06's scale below. No charge past ±4 was tried, nor past ±2 in a cell that differs from the clean one only by an O atom or an added H. r²SCAN relaxed the likeliest forms, and some that were built by rule, with the charge +2, +1 or 0. In each charge that it held, it also relaxed any new form among the lowest two that another learned potential found from those forms and 32 or more distortions. That search had two rounds, whose starts and forms are counted together, repeats included. The second had more and other distortions, and handed up to twice as many forms to r²SCAN. HSE06 relaxed the lowest of them and further starts, with the charge +2, +1 or 0. Each charge's lowest state was then solved again, in every functional, with a free spin and a search for lower electronic states. A charge counts only if it stays at the defect. Its periodic images are removed by this study's own solution of Komsa and Pasquarello's model, with a Gaussian charge and a fitted dipole between layers of calculated permittivity, lined up at the far atoms. As a check, HSE06 relaxed each state again in a cell of twice the area, without that search. A layer's band edges are calculated apart, in the same functional on a k-mesh, and lined up by the potential at its inner atoms. They are the bulk material's, and lack a thin layer's confinement, though a monolayer's are those of the lone sheet. A crystal's have r²SCAN's shift from spin–orbit coupling, which nothing else has, and a glass's lie in the tails of its bands. No energy has vibrations or temperature.", "known_errors": "Against 10 measured levels of dangling bonds at Si and SiC under SiO₂, HSE06 was 0.58 eV off on average (28% of the gap). That failed our check, as it did no better between like cases than predicting no change. On Si its +1/0 levels were on average 0.31 eV too low (28%), and its 0/−1 levels 0.13 eV too high (12%). On SiC those of a C adatom over a second-layer C, which may not be the measured centre, were 2.01 eV too high (62%). Against 46 measured levels of main-group defects in bulk crystals, placed in the middle of such stacks' channels, HSE06 gave a value for 43, and was 0.13 eV off on average (7% of the gap). That missed our marks, but beat predicting no change between like cases. Against 24 measured levels of transition metals placed likewise, HSE06 was 0.18 eV off on average (13% of the gap). That passed our check. Against 9 measured levels in insulators, which are less surely assigned, HSE06 gave a value for 7, and was 0.54 eV off on average (8% of the insulator's calculated gap), mostly too low. That missed our marks, but beat predicting no change between like cases. Against 36 measured valence offsets at insulators, HSE06 was 0.73 eV off on average (36% of their size), mostly too low. That missed our marks, but beat predicting no change between like cases. HSE06's isotropic hyperfine couplings were a median of 22% from 9 measured ones. That missed our marks, but beat predicting no change between like cases. This stack's HSE06 barrier for holes from amorphous HfO₂ into amorphous SiO₂, as a mean over its interfaces, is 0.37 eV (36%) under the median of 2 laboratories' measurements. A 4×4 k-mesh moved r²SCAN's formation energies of seven defects by up to 0.03 eV (about 1%) in a stack on Si that is 12 Å wide, and a Si vacancy's by 0.18 eV (about 5%) in one of 11 Å. The search for forms had one round unless the method says two, and it can miss a lower one, above all in a glass. After one round, a harder search put some charge over 0.1 eV lower in r²SCAN in 18 of 70 random defects, by 0.55 eV on average (19% of those formation energies) and up to 1.3. After two, a third round did so in 8 of 50 others, by 0.47 eV on average (23% of those formation energies) and up to 1.0. A state with fewer than two unpaired electrons had our DFT code's light search for lower electronic states, and its standard one lowered none of 180 such states. In 139 defects, VASP's r²SCAN levels on the same structures differed by 0.02 eV on average (0.8% of the first layer's HSE06 gap).", "notes": ["The clean stack has this site as it stands, so the formation energies are only those of charging or reshaping it.", "A level within about 1 eV of an edge of amorphous HfO₂ may be that of a carrier which the glass traps by itself, beside the defect."], "conventions": "Edges, levels and orbitals count from each functional's own valence edge of amorphous HfO₂, where that layer comes nearest to the defect. A formation energy has the Fermi level there. Atoms keep their numbers in the clean stack. The near atoms' places count from the defect's centre, with z across the layers. Each is at its periodic image nearest that, so a bond may cross the cell's edge. An IAO charge is an atom's charge in our DFT code's intrinsic atomic orbitals. A distortion includes any shift of whole layers against each other, which so small a cell can exaggerate.", "the_site_in_the_clean_stack_in_HSE06": {"atoms": [{"atom": "O216", "bonds_angstrom": ["Si 1.588", "Hf 2.095"], "bond_angles_degrees": [126.7], "iao_charge": -0.91}]}, "band_edges_eV": {"HSE06": {"amorphous HfO₂": {"valence": 0.0, "conduction": 5.55}, "amorphous SiO₂": {"valence": -0.47, "conduction": 7.0}}, "HISS": {"amorphous HfO₂": {"valence": 0.0, "conduction": 6.36}, "amorphous SiO₂": {"valence": -0.59, "conduction": 7.95}}, "TASK": {"amorphous HfO₂": {"valence": 0.0, "conduction": 5.32}, "amorphous SiO₂": {"valence": -0.49, "conduction": 8.01}}, "r²SCAN": {"amorphous HfO₂": {"valence": 0.0, "conduction": 4.44}, "amorphous SiO₂": {"valence": -0.4, "conduction": 5.97}}}, "lowest held charges as the Fermi level rises through the gap of amorphous HfO₂": {"HSE06": ["+1", "0"], "HISS": ["+1", "0"], "TASK": ["0"], "r²SCAN": ["0"]}, "charge_transition_levels": [{"charges": "+1/0", "eV": {"HSE06": 0.21, "HISS": 0.66, "TASK": -0.53}, "against amorphous HfO₂": {"in the gap": ["HSE06", "HISS"], "under the valence edge": ["TASK"]}, "in_HSE06": {"both_charges_can_be_the_lowest": true, "mass_weighted_distortion_angstrom_root_u": 8.0, "note": "The two charges differ in their bonds, so the distortion and any relaxation energy include that rebonding, which may have a barrier.", "from the edges of amorphous HfO₂, eV": {"over_valence": 0.21, "under_conduction": 5.34}, "from the edges of amorphous SiO₂, eV": {"over_valence": 0.69, "under_conduction": 6.78}, "at the fixed atoms of charge +1": {"vertical_level_eV": 1.79, "relaxation_energy_eV": 1.58}, "eV in a cell of twice the area": 0.22}}], "charge_states": [{"charge": "+1", "formation_energy_eV": {"HSE06": -0.21, "HISS": -0.66}, "in_HSE06": {"net_spin_moment_mu_B": 1, "atoms": [{"atom": "O216", "bonds_angstrom": {"Si150": 1.674, "Hf28": 2.27}, "bond_angles_degrees": [125.5], "iao_charge": -0.5, "iao_charge_in_the_clean_stack": -0.91}, {"atom": "Hf2", "bonds_angstrom": {"O103": 2.018, "O120": 2.041, "O97": 2.057, "O108": 2.094, "O211": 2.143, "O105": 2.16}, "iao_charge": 1.53, "iao_charge_in_the_clean_stack": 1.54}, {"atom": "O89", "bonds_angstrom": {"Hf26": 2.035, "Hf31": 2.132, "Hf28": 2.207}, "bond_angles_degrees": [104.1, 106.1, 141.8], "iao_charge": -0.78, "iao_charge_in_the_clean_stack": -0.8}, {"atom": "Hf31", "bonds_angstrom": {"O105": 2.016, "O115": 2.111, "O89": 2.132, "O187": 2.15, "O103": 2.155, "O223": 2.16, "O85": 2.552}, "iao_charge": 1.59, "iao_charge_in_the_clean_stack": 1.58}, {"atom": "O203", "bonds_angstrom": {"Hf32": 1.999, "Hf39": 2.006}, "bond_angles_degrees": [129.1], "iao_charge": -0.78, "iao_charge_in_the_clean_stack": -0.8}], "broken_bonds_angstrom": {"Hf2–O89": 2.88, "Hf31–O203": 2.84}, "largest_move_of_a_host_atom_angstrom": {"within 5 Å": 0.36, "beyond": 0.21}, "hirshfeld_spins": {"O216": 0.73}, "hyperfine_couplings_MHz": [{"atom": "O216", "isotope": "O-17", "isotropic": -43.3, "principal_values": [-291.3, 80.0, 81.5]}, {"atom": "O92", "isotope": "O-17", "isotropic": -7.8, "principal_values": [-28.7, 2.6, 2.7]}, {"atom": "O96", "isotope": "O-17", "isotropic": 0.5, "principal_values": [-19.1, 10.3, 10.4]}, {"atom": "O115", "isotope": "O-17", "isotropic": -6.2, "principal_values": [-17.1, -0.8, -0.7]}], "localised_orbitals": [{"eV": 1.1, "spin": "down", "filling": 0.0, "share_on_the_near_atoms": 0.96, "largest_shares": {"O216": 0.7}}], "included_correction_for_periodic_images_eV": 0.06, "near_atoms_angstrom": {"O216": [-0.19, -0.07, -0.23], "Si150": [0.81, 0.0, -1.57], "Hf28": [-1.17, 1.71, 0.77], "O92": [-0.55, 0.28, 2.23], "O115": [0.79, 2.29, 0.6], "O208": [2.3, -0.07, -1.02], "O96": [0.24, -1.24, -2.38], "O62": [0.9, 1.56, -2.11], "O212": [-2.76, 0.05, 0.81], "O75": [-1.37, 2.32, -1.13], "O102": [2.68, 0.53, 1.33], "Hf22": [0.88, -1.17, 2.7], "O169": [-2.31, -1.23, -1.73], "Hf21": [2.54, 2.06, -0.33], "Si127": [-1.15, -2.17, -2.29], "O81": [-0.11, -2.96, 1.72], "Si132": [-0.41, 2.63, -2.37], "O89": [-0.78, 3.49, 2.03], "Hf31": [1.17, 4.17, 1.48], "O187": [3.07, 3.18, 1.34], "O85": [2.22, 4.03, -0.83], "O103": [1.57, 3.14, 3.33], "O223": [0.32, 5.48, -0.01], "Hf26": [-2.63, 4.16, 2.53], "O108": [-0.48, 2.4, 5.2], "Hf39": [3.3, -3.62, 3.15], "O105": [0.59, -5.48, 2.87], "Hf2": [0.37, 4.2, 4.57], "O203": [3.48, -5.25, 1.99], "O211": [-1.74, 4.54, 4.55], "Hf32": [4.8, 4.25, 2.12], "O97": [0.54, -4.87, 5.26], "O120": [1.69, 3.9, 6.09]}}, "change of HSE06's formation energy in a cell of twice the area, eV": 0.0}, {"charge": "0", "formation_energy_eV": {"HSE06": 0.0, "HISS": 0.0, "r²SCAN": 0.0}, "in_HSE06": {"net_spin_moment_mu_B": 0, "atoms": [{"atom": "O216", "bonds_angstrom": {"Si150": 1.588, "Hf28": 2.095}, "bond_angles_degrees": [126.7], "iao_charge": -0.91, "iao_charge_in_the_clean_stack": -0.91}], "largest_move_of_a_host_atom_angstrom": {"within 5 Å": 0.0, "beyond": 0.01}, "included_correction_for_periodic_images_eV": 0.0, "near_atoms_angstrom": {"O216": [0.0, 0.0, 0.0], "Si150": [0.78, -0.05, -1.38], "Hf28": [-0.97, 1.66, 0.82], "O92": [-0.61, 0.37, 2.43], "O96": [0.21, -1.23, -2.3], "O208": [2.38, -0.13, -1.08], "O62": [0.93, 1.54, -1.98], "O115": [0.85, 2.51, 0.71], "O75": [-1.34, 2.3, -1.07], "O212": [-2.78, -0.04, 0.84], "Hf22": [0.82, -1.13, 2.65], "O102": [2.67, 0.54, 1.29], "Hf21": [2.52, 2.01, -0.35], "O169": [-2.4, -1.3, -1.78], "Si127": [-1.15, -2.16, -2.26], "O81": [-0.15, -2.9, 1.72], "Si132": [-0.37, 2.59, -2.29]}}, "change of HSE06's formation energy in a cell of twice the area, eV": 0.0}], "charges_tried_and_not_held": {"HSE06": {"+2": "the charge or a change of bonds went elsewhere in the stack"}, "r²SCAN": {"+2": "the charge or a change of bonds went elsewhere in the stack", "+1": "a hole lay in the stack's own filled states, wholly or in part"}}, "agreement_of_the_functionals": {"formation_energies_of_one_sign": "1 of 1"}, "run_times": ["r²SCAN relaxation in our DFT code (225 atoms): 109 s on 16 vCPUs (AMD EPYC).", "search of the defect's forms with the learned potential PET-MAD, 2 runs (225 atoms): 149 to 188 s each on 16 vCPUs (AMD EPYC, Intel Xeon).", "r²SCAN single point with a search for lower states in our DFT code (225 atoms): 203 s on 16 vCPUs (AMD EPYC).", "r²SCAN rough single points on the proposed forms in our DFT code, 2 runs (225 atoms): 200 to 213 s each on 16 vCPUs (AMD EPYC 9755, Intel Xeon 6975P-C).", "r²SCAN relaxation in our DFT code, 6 runs (225 atoms): 12 to 26 s each on one H100.", "relaxations with a learned potential, and not DFT, 2 runs (225 atoms): 6 to 12 s each on one shared H100.", "r²SCAN single point with a search for lower states in our DFT code (225 atoms): 15 s on one H100.", "HSE06 relaxation in our DFT code (225 atoms): 633 s on 16 vCPUs (AMD EPYC).", "HSE06 single point with a search for lower states in our DFT code (225 atoms): 48 s on one H200.", "HSE06 relaxation in our DFT code, 6 runs (225 to 450 atoms): 21 to 194 s each on one H100.", "HSE06 single point with a search for lower states in our DFT code, 3 runs (225 atoms): 48 to 55 s each on one H100.", "HISS single point with a search for lower states in our DFT code, 2 runs (225 atoms): 65 to 74 s each on one H100.", "HISS single point with a search for lower states in our DFT code (225 atoms): 75 s on one H200.", "TASK single point with a search for lower states in our DFT code, 2 runs (225 atoms): 15 to 17 s each on one H100.", "TASK single point with a search for lower states in our DFT code (225 atoms): 191 s on 16 vCPUs (AMD EPYC)."]}